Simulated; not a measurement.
{"formula": "RbLi2PuCl6", "space_group": "R-3", "property": "relaxed structure and formation energy", "method": {"name": "r²SCAN+rVV10", "program": "dft", "known_error": "On compounds of Pa to Cm in our tests, with or without rVV10, it missed over 50 measured formation enthalpies by 0.07 to 0.08 eV per atom and 147 volumes by 2.2% on average."}, "notes": ["A learned potential took the relaxation's first steps, and DFT finished it. No distortion of lower symmetry was looked for, except any that an order of spins or orbitals brings, so the crystal may be unstable against one.", "The values with spin–orbit coupling rest on a further run, with no atom moved and the spins started along c. All the others leave it out. With Pa to Cm we haven't tested the coupling's effect on the formation energy against measurement, and it can differ much between functionals and between programs.", "The hull is built from a list of measured and predicted phases of these elements, in the same method. Most of those were relaxed by a learned potential and then loosely by DFT, which in a few left the potential's cell as it was.", "In our tests the cohesive energies of Th to Cm missed by up to 1 eV per atom.", "The density takes Pu's mass number as 244.", "The formation energy is relative to bcc Rb, bcc Li, distorted δ-Pu (not its usual form, antiferromagnetic in r²SCAN+rVV10, unlike the real metal) and Cl₂ molecules.", "Our list of phases has no other structure of this formula, so none was compared.", "A partly filled 5f shell has several states in r²SCAN, and a calculation can end in one that is up to 0.1 eV per atom above the lowest, with another gap and another ranking of the magnetic orders.", "The moments on plutonium are the spins alone, without the orbital moment, which opposes the spin and is usually as large or larger. The real moments on plutonium, and their order, may be quite different, or they may vanish. With five 5f electrons plutonium's real moment is about 1 μB at most, and with six it is zero, so a larger spin here doesn't mean a larger real moment.", "Plutonium has no stable isotope, so this crystal is radioactive.", "With spin–orbit coupling a gap in r²SCAN+rVV10 is usually too narrow, so it needn't be nearer the real one than the gap without.", "r²SCAN+rVV10 can choose the wrong magnetic order, or give one to a crystal that really has none."], "caution": "Some of these results are doubtful; see the notes after them.", "values": {"formation_energy_eV_per_atom": -2.28, "energy_above_hull_meV_per_atom": 60, "cohesive_energy_eV_per_atom": 3.84, "band_gap_eV": 1.13, "gap_is_direct": true, "least_direct_gap_eV": 1.13, "density_g_per_cm3": 3.14, "volume_Å3_per_atom": 29.44, "magnetic_order": "ferromagnetic", "kind_of_order_is_decided_in_this_method": false, "net_moment_μB_per_formula_unit": 5.0, "formation_energy_with_spin_orbit_eV_per_atom": -2.27, "band_gap_with_spin_orbit_eV": 0.98, "dimensions_of_bonding": 3, "is_polar": false, "nearest_neighbours_Å": {"Li–Cl": 2.53, "Pu–Cl": 2.72, "Rb–Cl": 3.26}, "neighbours": {"Rb": "6 Cl at 3.26 Å", "Li": "6 Cl (3 at 2.53 and 3 at 2.66 Å) [LiCl₆ octahedron, angles 85 to 95°]", "Pu": "6 Cl at 2.72 Å [PuCl₆ octahedron, angles 85 to 95°]", "Cl": "2 Li at 2.53 and 2.66 Å, 1 Pu at 2.72 Å and 1 Rb at 3.26 Å"}, "shortest_distances_of_other_pairs_Å": {"Li–Pu": 3.82, "Li–Li": 3.83, "Rb–Li": 3.99}, "lowest_mixture_of_other_formulas": [{"formula": "LiCl", "space_group": "Fm-3m", "share_of_atoms": 0.4, "formation_energy_eV_per_atom": -2.126, "structure_is_from": "the Materials Project"}, {"formula": "Rb2PuCl5", "space_group": "Pnma", "share_of_atoms": 0.4, "formation_energy_eV_per_atom": -2.468, "structure_is_from": "the Materials Project"}, {"formula": "PuCl3", "space_group": "P6_3/m", "share_of_atoms": 0.2, "formation_energy_eV_per_atom": -2.514, "structure_is_from": "the Materials Project"}], "energy_above_that_mixture_meV_per_atom": 60}, "structure": {"cell": {"a": 6.62, "c": 23.275}, "sites": [["Rb", "3a", 0, 0, 0], ["Li", "6c", 0, 0, 0.1714], ["Pu", "3b", 0, 0, 0.5], ["Cl", "18f", -0.0009, 0.348, 0.5618]], "relaxed_in": "r²SCAN+rVV10", "before_relaxation": {"source": "a calculated one from the Alexandria database", "space_group": "R-3", "cell": {"a": 6.746, "c": 23.551}, "sites": [["Rb", "3a", 0, 0, 0], ["Li", "6c", 0, 0, 0.1728], ["Pu", "3b", 0, 0, 0.5], ["Cl", "18f", 0.0007, 0.3444, 0.5607]]}}, "notes_on_the_results": {"notes": ["Through its 6 Cl, Li shares edges with 3 Li and 3 Pu. Through its 6 Cl, Pu shares edges with 6 Li. That count leaves out Rb.", "The magnetic order is undecided, since the lowest states are too close to rank with confidence.", "A distortion to a lower symmetry strains the crystal by up to 0.5% and shifts atoms by up to 0.01 Å, which is averaged out in the structure that is given.", "The band gap is direct, at the zone-boundary point k = (0.5, 0, 0.5). Both edges of the gap belong to the majority spin. The valence bands are as high at the zone-boundary point k = (0, 0.5, 1), to within 0.01 eV. r²SCAN puts the filled 5f levels of plutonium too high and the empty ones too low, so the real gap may be much wider than r²SCAN's, as it was by 1.5 to 2 eV in our tests of three dioxides. Here k is in the reciprocal axes of the conventional cell."]}, "run_times": {"relaxation_and_ground_state": ["The learned potential PET-OMat, first guess at the structure, which DFT may not use (10 atoms): 9 s on 4 vCPUs (AMD EPYC).", "r²SCAN+rVV10 single point, 3 runs (10 atoms, spin-polarised): from 44 s (50 k-points, light settings) to 80 s (36 k-points) on 4 vCPUs (Intel Xeon), summing to 3.0 min.", "r²SCAN+rVV10 single point, 20 runs (spin-polarised): from 13 s (10 atoms, 128 k-points, light settings) to 2.5 min (20 atoms, 80 k-points) on 16 vCPUs, summing to 14 min.", "r²SCAN+rVV10 relaxation, 3 runs (spin-polarised): from 2.2 min (10 atoms, 48 k-points, 10 steps) to 6.7 min (20 atoms, 18 k-points, 6 steps) on 16 vCPUs, summing to 12 min.", "r²SCAN+rVV10 relaxation, with its SCF unconverged (20 atoms, 18 k-points, spin-polarised): 2.4 min on 16 vCPUs (Intel Xeon).", "r²SCAN+rVV10 single point with band energies, 3 runs (10 atoms, spin-polarised): from 45 s (3×3×3 k-mesh, bands at 13 k-points) to 2.0 min (144 k-points, bands at 144 k-points) on 16 vCPUs (Intel Xeon), summing to 4.7 min.", "r²SCAN+rVV10+SOC single point with band energies, 2 runs (10 atoms, 3×3×3 k-mesh): 2.4 min (bands at 13 k-points) and 4.7 min (with a search for the band edges over many further k-points) on 16 vCPUs (Intel Xeon).", "Together these used 11 vCPU-hours."]}}